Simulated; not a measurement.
{"material": "amorphous Si₆₅Al₁₃Y₁₃B₉ oxide", "nominal_atomic_percent": {"Al": 4.6, "B": 3.19, "O": 64.6, "Si": 23.01, "Y": 4.6}, "how_its_cells_were_made": "The learned potential PET-MAD-S 1.6 cooled 6 melts of about 99 atoms (starting temperature 3900 to 4500 K) at 110 to 120 K/ps, with its pressure corrected to DFT's, to 45% of their starting temperature, and then to 300 K in a few ps. VASP, in r²SCAN+rVV10 without spin, then relaxed each glass's atoms and volume at 0 K. Springs kept the hot anions from pairing. So fast a quench leaves more disorder than a real glass has, and the composition may really crystallise or unmix.", "cell": "Number 6 of 6. One cell's values scatter about the glass's.", "atoms_in_the_cell": {"Al": 4, "B": 3, "O": 64, "Si": 23, "Y": 5}, "structure": {"method": "A learned potential's quench, last relaxed in r²SCAN+rVV10 by our DFT code.", "cubic_cell_side_angstrom": 11.17, "positions_angstrom": {"Al": [[9.56, 4.3, 4.91], [2.1, 5.89, 0.56], [3.61, 5.34, 9.08], [10.73, 10.98, 10.56]], "B": [[2.09, 0.83, 9.96], [1.66, 5.12, 7.04], [5.17, 3.5, 3.51]], "O": [[9.14, 2.05, 7.63], [8.02, 9.5, 2.33], [9.78, 10.52, 0.75], [7.13, 0.71, 1.6], [7.5, 9.15, 8.67], [1.99, 5.21, 2.2], [1.53, 1.4, 6.13], [7.87, 8.04, 6.26], [6.85, 9.9, 11.11], [5.48, 7.98, 9.94], [6.18, 2.95, 0.47], [11.12, 9.56, 9.74], [4.89, 6.07, 8.06], [1.31, 0.6, 11.11], [5.97, 2.51, 3.02], [10.77, 3.16, 5.5], [5.75, 2.05, 9.23], [7.38, 10.63, 6.43], [3.37, 1.24, 10.15], [2.14, 2.61, 1.61], [7.67, 6.25, 8.07], [5.44, 9.92, 2.17], [2.85, 9.11, 2.77], [11.09, 7.61, 4.79], [1.2, 8.16, 7.22], [3.3, 0.2, 1.57], [5.46, 9.08, 6.97], [8.46, 5.5, 1.18], [8.36, 2.97, 1.98], [1.54, 0.67, 8.73], [10.1, 7.23, 7.42], [10.47, 3.78, 9.21], [6.5, 4.18, 7.05], [6.3, 4.64, 9.63], [3.79, 8.95, 0.46], [0.75, 5.73, 6.24], [10.15, 6.15, 10.44], [1.29, 4.99, 10.48], [0.8, 0.57, 2.53], [1.33, 7.4, 0.76], [3.66, 3.66, 9.29], [9.95, 4.67, 3.24], [3.76, 1.54, 7.59], [1.87, 3.26, 4.17], [6.33, 1.81, 5.89], [2.31, 5.84, 8.01], [4.07, 10.66, 4.48], [8.18, 2.86, 9.97], [10.48, 3.96, 0.73], [5.5, 4.08, 4.69], [10.77, 9.46, 2.88], [7.91, 7.53, 10.71], [3.01, 10.4, 6.96], [8.93, 5.65, 5.76], [10.19, 1.26, 9.92], [4.06, 3.89, 2.84], [3.61, 6.27, 10.72], [8.11, 3.27, 5.02], [1.94, 3.81, 6.78], [2.96, 8.13, 5.03], [2.9, 8.27, 9.29], [1.37, 10.2, 4.56], [10.15, 0.31, 4.49], [9.78, 7.79, 1.34]], "Si": [[10.89, 4.64, 10.49], [2.35, 0.64, 7.3], [6.92, 2.29, 1.74], [1.17, 2.92, 5.62], [1.91, 1.02, 1.48], [6.94, 8.66, 10.09], [3.95, 7.92, 10.43], [3.88, 9.88, 1.76], [9.32, 4.26, 1.84], [2.46, 3.74, 2.75], [0.21, 7.29, 6.31], [9.04, 6.75, 0.34], [6.87, 10.31, 1.51], [7.08, 9.19, 7.08], [9.55, 9.36, 1.78], [9.51, 2.42, 9.11], [2.88, 9.6, 4.41], [6.35, 5.33, 8.16], [8.64, 6.74, 6.85], [6.63, 3.12, 10.1], [6.62, 3.37, 5.66], [4.15, 2.19, 9.05], [0.15, 10.81, 3.71]], "Y": [[0.66, 7.75, 9.39], [3.44, 8.09, 7.14], [8.68, 1.17, 5.82], [1.02, 7.58, 2.95], [5.13, 0.04, 6.22]]}}, "density": {"method": "The volume that VASP's r²SCAN+rVV10 gave after the learned potential's quench.", "known_error": "It was 4% from the measured density (root mean square) in 45 oxide glasses and dense films.", "g_per_cm3": 2.69}, "thermal_conductivity": {"method": "Calculated by the harmonic theory of Allen and Feldman, in r²SCAN+rVV10 without spin, by our plane-wave PAW DFT code. That relaxed the cell's atoms again at its volume, to 0.003 eV/Å, and found its force constants by perturbation theory, at 500 eV and Γ. They were interpolated to 4×4×4 wavevectors, with the long-ranged forces of the Born charges. A mode's diffusivity sums its couplings to the others by the heat flux, and we gave that sum's delta function a Gaussian's standard deviation of 1.5 meV, which is four spacings of the lower half of the modes. The modes have Bose–Einstein statistics, and the structure is frozen at every temperature. Anharmonicity, the long free paths of sound waves, any electrons' heat and a film's interfaces are left out.", "known_error": "It usually reads low, and it failed its check on films. For about 55 bulk oxide glasses at room temperature, it gave a median 0.8 of the measured value, and 0.65 to 1.1 for eight in ten. About a quarter of those were measured as diffusivities, which we multiplied by our own heat capacities. For 19 oxide and nitride films the median was 0.8 too, but that range was 0.5 to 1.6, and it predicted the changes between one laboratory's films no better than assuming none. In–Zn and In–Ga–Zn oxides read 0.45 to 0.75, and no oxide of Hf or Zr could be checked. Other temperatures are nearly unchecked, and the cold values can be much lower still, as Si₃N₄'s was at 100 K.", "at_300_k_w_per_m_k": 0.814, "along_x_y_and_z_at_300_k_w_per_m_k": [0.86, 0.807, 0.776], "by_temperature_w_per_m_k": {"100 K": 0.419, "150 K": 0.573, "200 K": 0.68, "250 K": 0.757, "300 K": 0.814, "400 K": 0.893, "500 K": 0.941, "600 K": 0.973}}, "dielectric_response": {"method": "Perturbation theory in r²SCAN+rVV10 by our DFT code, on a shifted 2×2×2 mesh, with the ions' part from the harmonic modes at Γ. One soft mode can dominate that part in a cell.", "known_error": "These weren't themselves checked against measurements. In 356 oxide cells both constants were a median 2% above those of a method in VASP, whose static constant erred by about 25% against measured oxides. That one was 1.6 to 1.8 times too high for five of nine films with much La or Zr, and only 0.4 to 0.6 of the four highest measured constants, those of Nb₂O₅, SrTa₂O₆, LaLuO₃ and a bismuth borate.", "electronic_dielectric_constant": 2.42, "static_dielectric_constant": 7.37, "mean_born_charges_e": {"Al": 2.73, "B": 2.13, "O": -1.72, "Si": 3.27, "Y": 3.52}}, "run_times": ["r²SCAN+rVV10 relaxation, perturbation theory with a field and Allen–Feldman sums in our DFT code (99 atoms): 438 s on 16 vCPUs (AMD EPYC)."]}